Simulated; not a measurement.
{"formula": "Sc3AlN", "space_group": "Cmmm", "property": "electric field gradients and quadrupole couplings", "method": {"name": "r²SCAN", "program": "dft", "known_error": "In our tests on 74 crystals, 83 quadrupole couplings of various elements lay typically 10% from the measured ones, and within 25% four times in five, though small ones can be far off."}, "notes": ["The gradients are for atoms at rest. Vzz is the tensor's principal value of largest size. A coupling is the size of eQVzz/h, for the isotope's tabulated quadrupole moment Q (Stone, IAEA, INDC(NDS)-0833, 2021). A site's number counts its element's sites in the structure's order."], "caution": "Some of these results are doubtful; see the notes after them.", "structure": {"cell": {"a": 6.243, "b": 12.619, "c": 4.387}, "sites": [["Sc", "4e", 0.25, 0.25, 0], ["Sc", "4g", 0.2404, 0, 0], ["Sc", "4j", 0, 0.134, 0.5], ["Al", "4j", 0, 0.3805, 0.5], ["N", "4i", 0, 0.1295, 0]], "relaxed_in": "r²SCAN", "starting_structure": "a calculated one from the Alexandria database"}, "values": {"sites": {"Sc1": {"Vzz_1e21_V_per_m2": -8.4, "asymmetry": 0.05, "isotope": "45Sc", "quadrupole_coupling_size_MHz": 44.7, "highest_NQR_line_MHz": 9.57}, "Sc2": {"Vzz_1e21_V_per_m2": 2.96, "asymmetry": 0.44, "isotope": "45Sc", "quadrupole_coupling_size_MHz": 15.7, "highest_NQR_line_MHz": 3.31}, "Sc3": {"Vzz_1e21_V_per_m2": -7.34, "asymmetry": 0.26, "isotope": "45Sc", "quadrupole_coupling_size_MHz": 39.0, "highest_NQR_line_MHz": 8.31}, "Al": {"Vzz_1e21_V_per_m2": 1.8, "asymmetry": 0.12, "Vzz_axis": "along b (along its bonds to Al and Sc)", "isotope": "27Al", "quadrupole_coupling_size_MHz": 6.36, "highest_NQR_line_MHz": 1.9}, "N": {"Vzz_1e21_V_per_m2": -0.42, "asymmetry": 0.25, "isotope": "14N", "quadrupole_coupling_size_MHz": 0.208, "highest_NQR_line_MHz": 0.169}}}, "ground_state": {"method": "r²SCAN", "program": "dft", "energy_above_hull_meV_per_atom": 84, "magnetic_order": "none"}, "notes_on_the_results": {"notes": ["By Löwdin's projections, Al's p orbital along the axis of Vzz holds 0.83 electrons, and the two across it 1.00 each on average. These counts move charge from anions to cations, so they compare only between sites with like neighbours, and to about 0.03 electron. In our tests an imbalance of under 0.2 electron followed the gradient poorly.", "At Sc1, Sc2, Sc3 and N, a coarser mesh of k-points may change the gradient by up to a quarter, or by 0.04 × 10²¹ V/m² where it is small.", "The remaining notes are on the crystal's structure and ground state.", "The crystal lies 84 meV per atom above another structure of this formula, one built by analogy with a form of Lu₃AlN, in space group Pm-3m."]}, "run_times": {"this_property": ["r²SCAN single point with electric field gradients, 2 runs (10 atoms): 10 s (1,080 k-points) and 18 s (2,400 k-points) on 16 vCPUs (AMD EPYC).", "r²SCAN single point (10 atoms, 504 k-points): 21 s on 4 vCPUs (AMD EPYC).", "Together these used 8.9 vCPU-minutes."]}}